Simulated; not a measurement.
{"formula": "Sr2CdWO6", "space_group": "I4/m", "property": "surface energy and band edges", "of": {"face": "(1 0 1)", "termination": "half a plane of Cd, with O at 0.98 Å beneath it as cut"}, "method": {"name": "r²SCAN on a slab", "program": "dft"}, "notes": ["The cut leaves half of one plane on each side, and a face that ends in a whole plane can have very different values.", "The slab is bare and stoichiometric. A learned potential (PET-OMat) chose its cut and starting positions, from which r²SCAN relaxed it, with its middle held.", "The values leave out spin–orbit coupling.", "The remaining notes are on the crystal's structure and ground state.", "A real form can lie above another if it is made at high pressure or temperature. DFT can also misrank two forms, as r²SCAN puts rutile above anatase, and hcp Co above bcc.", "In a wide-gap oxide of Ti, V, Nb, Ta, Mo or W, the gap in r²SCAN is typically 0 to 15% below the measured edge of absorption, by our tests."], "caution": "Some of these results are doubtful; see the notes after them.", "structure": {"cell": {"a": 5.724, "c": 8.325}, "sites": [["Sr", "4d", 0, 0.5, 0.25], ["Cd", "2a", 0, 0, 0], ["W", "2b", 0, 0, 0.5], ["O", "4e", 0, 0, 0.2691], ["O", "8h", 0.2082, 0.3356, 0]], "relaxed_in": "r²SCAN", "starting_structure": "a calculated one from the Materials Project", "slab": {"atoms": 60, "thickness_A": 14.1, "surface_cell": {"a": 5.81, "b": 9.96, "gamma": 90.9}}}, "values": {"surface_energy_J_per_m2": null, "ionisation_energy_eV": null, "electron_affinity_eV": null}, "ground_state": {"method": "r²SCAN", "program": "dft", "energy_above_hull_meV_per_atom": 17, "magnetic_order": "none"}, "notes_on_the_results": {"notes": ["More than 3.5 Å below the face, neighbouring atoms move 0.7 Å against each other as the slab relaxes, so it may no longer be a piece of this crystal. So its figures are unreliable, and none is given as a value.", "The cut breaks 13.8 Sr–O (2.58 to 2.87 Å) and 10.4 Cd–O (2.24 to 2.26 Å) bonds per nm², besides 3.5 Sr–O (3.29 Å) contacts, for the two new faces together.", "The remaining notes are on the crystal's structure and ground state.", "The crystal lies 17 meV per atom above another structure of this formula, one from the Materials Project in space group P2_1/c."], "on_the_method": {"known_error": "None applies, since it gives no value."}}, "run_times": {"this_property": ["The learned potential PET-OMat, first guess at the structure, which DFT may not use (10 atoms): 11 s on 4 vCPUs (Intel Xeon).", "The learned potential PET-OMat, screening and relaxations of candidate slabs, 3 runs (at most 128 atoms): from 90 s (1 face) to 12 min (13 faces) on 16 vCPUs (AMD EPYC), summing to 16 min.", "r²SCAN relaxation in a fixed cell, 7 runs (cell with vacuum): from 18 s (30 atoms, 9 k-points, 6 steps) to 62 s (100 atoms, 4 k-points, 8 steps) on 16 vCPUs (Intel Xeon), summing to 5.2 min.", "r²SCAN single point, 10 runs: from 11 s (20 atoms, 72 k-points) to 50 s (100 atoms, 9 k-points, cell with vacuum) on 16 vCPUs (Intel Xeon), summing to 5.3 min.", "r²SCAN single point, 5 runs: from 14 s (10 atoms, 108 k-points) to 52 s (30 atoms, 16 k-points, cell with vacuum) on 4 vCPUs (Intel Xeon), summing to 2.3 min.", "r²SCAN single point with band energies, 3 runs (cell with vacuum): from 49 s (50 atoms, 16 k-points, bands at 20 k-points) to 3.1 min (100 atoms, 9 k-points, bands at 20 k-points) on 16 vCPUs (Intel Xeon), summing to 5.0 min.", "r²SCAN single point with band energies (10 atoms, 4×4×4 k-mesh, bands at 1 k-point): 6 s on 4 vCPUs (Intel Xeon).", "HSE06 single point with band energies (10 atoms, 4×4×4 k-mesh, bands at 3 k-points): 18 s on 16 vCPUs (AMD EPYC).", "HSE06 single point, 3 runs (cell with vacuum): from 43 s (30 atoms, 9 k-points) to 1.7 min (60 atoms, 4 k-points) on 16 vCPUs (Intel Xeon), summing to 4.1 min.", "Together these used 9.7 vCPU-hours.", "These runs were for 4 cuts of its faces together."]}}